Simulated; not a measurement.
{"formula": "V3W3Al2", "space_group": "R32", "property": "magnetic ground state among collinear orders", "method": {"name": "r²SCAN", "program": "dft", "known_error": "On metals of V to Ni other than oxides and halides in our tests, it told rightly whether a magnet has a net moment or is an antiferromagnet in 82 of 96, made strong magnets' net moments 14% too large on average, and gave moments to 13 of 22 that have no magnetic order. Its competing phases and elements may have used any of our builds. Put on one zero, their energies agreed within 0.13 meV per atom in nine of ten, but about one magnetic run in fifty ended in another state."}, "notes": ["The moments are spins alone, and a site's is that within a sphere whose radius is about 0.4 of its atom's shortest bond.", "The values with spin–orbit coupling rest on a further run, with no atom moved and the spins started along c. All the others leave it out.", "Moments that are too large can reverse the polarisation's sign, as they do in iron.", "In our tests r²SCAN made most magnetic metals' net moments too large, a few by over half. A weak moment can be several times too large, and even a large one may not be real."], "caution": "Some of these results are doubtful; see the notes after them.", "values": {"magnetic_order": "ferromagnetic", "kind_of_order_is_decided_in_this_method": true, "net_moment_μB_per_formula_unit": 0.85, "magnetisation_T": 0.086, "site_moments_μB": {"V": 0.26, "W": -0.04}, "spin_polarisation_at_fermi_level_percent": -38, "with_spin_orbit": {"sizes_of_spin_moments_μB": {"V": 0.26}, "net_spin_moment_μB_per_formula_unit": 0.86}, "without_it_on_the_same_k_points": {"sizes_of_spin_moments_μB": {"V": 0.28}, "net_spin_moment_μB_per_formula_unit": 0.95}, "list_of_orders": [{"order": "parallel spins", "energy_meV_per_magnetic_atom": 0}, {"order": "no moments", "energy_meV_per_magnetic_atom": 3.0}]}, "structure": {"cell": {"a": 6.92, "c": 8.375}, "sites": [["V", "9d", 0.7402, 0, 0], ["W", "9e", 0.2484, 0, 0.5], ["Al", "6c", 0, 0, 0.2426]], "relaxed_in": "r²SCAN", "starting_structure": "a calculated one from the Open Quantum Materials Database"}, "ground_state": {"method": "r²SCAN", "program": "dft", "energy_above_hull_meV_per_atom": 46}, "notes_on_the_results": {"notes": ["By their coarse meshes of k-points, the list's energies can be several meV off.", "The polarisation is averaged over about 0.1 eV, and is negative since it favours the minority spin.", "DFT often gives a metal weak moments that the real one lacks, so this one's may not be real.", "This is the lowest state found from seven collinear starts. The list's distances and energies, per V, are from rougher runs with fewer k-points, on the structure relaxed from parallel spins. With the two compared states relaxed and with the full k-points, the best other state lies 4.1 meV per V higher."]}}